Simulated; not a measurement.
{"formula": "Ag4TeS5", "space_group": "I4/m", "property": "lattice thermal conductivity", "of": {"temperature_K": 300}, "method": {"name": "the phonons' Boltzmann equation with three-phonon, four-phonon and isotope scattering but none by electrons, and wave-like tunnelling between branches, on forces from r²SCAN", "program": "The DFT code, phono3py 4.13 and FourPhonon 1.3, with our own scripts for the force constants", "known_error": "In our tests near 300 K, some in PBEsol, crystals that were too anharmonic for this method or had imaginary modes came out at 0.3 to 4 times the measured value."}, "notes": ["The crystal is taken as perfectly ordered, and any mixing of its elements on one kind of site, as in a solid solution, would usually lower the conductivity, and greatly if their masses differ widely.", "In r²SCAN the crystal has no gap, or one of under 0.1 eV. Heat that electrons carry, which is most of a good metal's, is left out, and so is their scattering of phonons. In our test, InAs, InSb and black phosphorus, whose calculated gaps are under 0.1 eV, came within 13% of their measured conductivities. Cu, TiC and θ-TaN came within 15% of the lattice's part in published calculations that have that scattering, but W was 4 times as high. Al was about 2 to 3.5 times as high as published even without it. TiN, HfN, TaC and NbC, which were checked for their high values, were 4 to 9 times as high as published lattice parts.", "An element's sites are numbered in the order in which the structure lists them.", "The supercells' electrons are smeared by 0.2 eV, which weakens any anomaly that comes from the Fermi surface.", "Wavevectors q are in the reciprocal axes of the conventional cell. After ≡ comes the shortest equivalent one.", "The values leave out spin–orbit coupling."], "caution": "Some of these results are doubtful; see the notes after them.", "structure": {"cell": {"a": 8.588, "c": 5.276}, "sites": [["Ag", "8h", 0.2035, 0.3986, 0], ["Te", "2a", 0, 0, 0], ["S", "2b", 0, 0, 0.5], ["S", "8h", 0.0832, 0.7061, 0]], "relaxed_in": "r²SCAN", "starting_structure": "a calculated one from the Alexandria database"}, "values": {"conductivity_W_per_m_K": null}, "ground_state": {"method": "r²SCAN", "program": "dft", "energy_above_hull_meV_per_atom": 56, "magnetic_order": "none"}, "notes_on_the_results": {"notes": ["The conductivity isn't settled, since at 300 K the calculated widths of its phonons are on average 16.5% of their frequencies, counting none as over 100%, and we trust this perturbation theory only up to 8%. The fitted force constants give no imaginary phonon.", "The solution itself came to 1.21 W/(m K), as a mean over directions. That and the figures below may be far off, and count as no values. In our tests, crystals that were too anharmonic mostly came out at 0.4 to 0.9 times their measured conductivities, but CuI at 4 times. The force constants were fitted to the forces in 128 randomly displaced supercells, without the long-range forces of Born charges, which need a gap.", "By direction, the solution came to 0.94 W/(m K) in the plane of a and b, and 1.74 along c.", "The heat capacity is 2.04 MJ/(m³ K). In displacements as large as classical thermal motion's, the cubic forces are 26% of the harmonic ones. The strongest bonds set that figure, which says little of a loosely held atom. Over all the modes, most of which carry little heat, the phonons' widths are on average 16.5% of their frequencies. Four-phonon collisions make 14% of the scattering of those that carry the heat.", "Half of the heat is carried by phonons below 65 cm⁻¹, and nine tenths below 180, in a spectrum that reaches 247. Half is carried by free paths of over 0.99 nm, in modes that hold 7.1% of the heat capacity. Half is carried by phonons that are faster than 1.7 km/s, and half by those that live longer than 0.66 ps. These medians follow whichever modes still carry the heat, so more scattering can raise them.", "By frequency, in steps of 25 cm⁻¹ from zero, the shares of the heat are 28, 16, 12, 14, 6, 8, 5, 7 and 4%, with 1% above 225. By branch, counted from the lowest at each wavevector, the first 6 carry 24, 20, 3, 2, 2 and 2%, and the other 24 together 47%.", "These are the 8 modes with the largest shares of the heat on this mesh of 882 wavevectors, each with its number of equivalent wavevectors, its frequency, speed and lifetime, and their joint share: branch 2 at q = (1/7, 0, 0), ×4, 10 cm⁻¹, 1.8 km/s, 57 ps, 5.7%; branch 1 at q = (1/7, 0, 1/9), ×8, 16 cm⁻¹, 1.7 km/s, 16 ps, 2.9%; branch 2 at q = (0, 0, 1/9), ×2, 12 cm⁻¹, 1.8 km/s, 37 ps, 2.4%; branch 1 at q = (0, 0, 1/9), ×2, 12 cm⁻¹, 1.8 km/s, 37 ps, 2.4%; branch 1 at q = (1/7, 1/7, 0), ×4, 14 cm⁻¹, 1.7 km/s, 25 ps, 2.1%; branch 1 at q = (1/7, 0, 0), ×4, 10 cm⁻¹, 1.7 km/s, 20 ps, 1.8%; branch 1 at q = (1/7, 1/7, 1/9), ×8, 19 cm⁻¹, 1.7 km/s, 8.1 ps, 1.3%; branch 2 at q = (1/7, 0, 1/9), ×8, 19 cm⁻¹, 2.2 km/s, 4.2 ps, 1.3%. The modes nearest Γ also stand for the longer waves that the mesh misses, so their shares, and those of the lowest frequencies, depend on the mesh.", "It would be 12% higher without four-phonon scattering, the same with one isotope of each element, and 8% lower by relaxation times, which treat every collision as resisting the flow. Tunnelling between modes gives 50% of it, or 0.61 W/(m K), which is left out of the shares of the heat above. Our own correction for the longest sound waves, which phono3py's mesh samples poorly, gives 4% of the conductivity. In grains of 100 nm, whose walls scatter every phonon, it is 1.15 W/(m K), or 95% as much. Of the heat in those grains, tunnelling aside, half is carried below 74 cm⁻¹ and nine tenths below 182, and the lowest three branches carry 42%. With the bulk crystal's tunnelling, the conductivity within such a grain is 0.89 W/(m K) along a, 0.89 along b and 1.68 along c. Tunnelling isn't calculated again for the mean values without four-phonon scattering, with one isotope of each element and in grains, but is held at 0.61 W/(m K).", "By the fitted force constants, the lowest optical mode at Γ is 63 cm⁻¹, moving the atoms mostly along c, with 64% of its kinetic energy on S (63% on S1), 20% on Te and 16% on Ag; and the lowest mode of the waves that double the cell, at the zone-boundary point q = (0, 0, 1) ≡ (1, 0, 0), is 5 cm⁻¹, moving the atoms mostly along c, with 86% of its kinetic energy on S (85% on S1) and 14% on Te. Under 40 cm⁻¹ the fit can be off by tens of cm⁻¹, and can hide a weak instability.", "At 300 K its phonons are strongly damped. Heat then also shifts their frequencies, which is left out, and can change the value by a third or more.", "A separate calculation of its harmonic spectrum, by frozen waves, found no imaginary mode at its own wavevectors."]}, "run_times": {"this_property": ["Drawing of randomly displaced supercells: 1 s on 4 vCPUs (Intel Xeon).", "r²SCAN single point, 132 runs: from 14 s (30 atoms, 3×3×3 k-mesh) to 78 s (50 atoms, 4×4×4 k-mesh) on 16 vCPUs (AMD EPYC), summing to 65 min.", "phono3py and FourPhonon, phonon Boltzmann transport with three-phonon scattering and randomly sampled four-phonon processes, after a fit of force constants to given forces (10 atoms, 882 three-phonon q-points): 3.2 min on 16 vCPUs (Intel Xeon).", "Together these used 18 vCPU-hours."]}}